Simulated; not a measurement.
{"formula": "Li4Bi2O5", "space_group": "P-1", "property": "Bader charges", "method": {"name": "r²SCAN, with Bader's analysis of the density", "program": "our DFT code", "known_error": "In our tests on over 100 crystals, our DFT code's and VASP's mean charges of an element differed by 0.01 e in the median, and by about 0.3 e at most, in perchlorates, where our DFT code's match a calculation with all the electrons."}, "notes": ["Sites are numbered by element in the order of the structure's list, and are given only where an element's atoms differ by 0.05 e or more.", "A Bader charge is not an oxidation state: in a salt it's usually smaller, and in an alloy it also counts how the atoms share the space.", "Our own script averages the atoms' charges, and gives any maximum of the density on a bond between two like atoms of a non-metal or metalloid to those atoms.", "The values leave out spin–orbit coupling."], "values": {"mean_charges_e": {"Li": 0.89, "Bi": 1.67, "O": -1.38}, "charges_of_unlike_sites_e": {"Bi1": 1.64, "Bi2": 1.7, "O1": -1.44, "O2": -1.37, "O3": -1.41, "O4": -1.37, "O5": -1.32}, "mean_basin_volumes_Å3": {"Li": 3.1, "Bi": 21.5, "O": 17.3}}, "structure": {"cell": {"a": 5.513, "b": 7.564, "c": 7.704, "alpha": 89.79, "beta": 70.53, "gamma": 70.8}, "sites": [["Li", "2i", 0.1257, 0.171, 0.1703], ["Li", "2i", 0.134, 0.8192, 0.4676], ["Li", "2i", 0.1608, 0.4967, 0.8498], ["Li", "2i", 0.2718, 0.752, 0.0863], ["Bi", "2i", 0.3255, 0.0845, 0.7496], ["Bi", "2i", 0.3472, 0.3853, 0.3804], ["O", "2i", 0.0267, 0.0104, 0.6888], ["O", "2i", 0.033, 0.6069, 0.6361], ["O", "2i", 0.0369, 0.2855, 0.9633], ["O", "2i", 0.4298, 0.6065, 0.2525], ["O", "2i", 0.4797, 0.8451, 0.8764]], "relaxed_in": "r²SCAN", "starting_structure": "a calculated one from the Alexandria database"}, "ground_state": {"method": "r²SCAN", "program": "our DFT code", "energy_above_hull_meV_per_atom": 29, "magnetic_order": "none"}, "notes_on_the_results": {"notes": ["The remaining notes are on the crystal's structure and ground state.", "Without spin–orbit coupling, a wide gap in r²SCAN of an oxide of Bi is typically within about 10% of the measured edge of absorption."]}, "run_times": {"this_property": ["Our DFT code, r²SCAN single point with Bader charges (22 atoms, 144 k-points): 20 s on 16 vCPUs (Intel Xeon)."]}}